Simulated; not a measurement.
{"what": "The passage of one Pb atom through monolayer h-BN with a 21.8° tilt boundary of pentagons and heptagons, with N–N bonds.", "series": ["Metals through monolayer h-BN with a 21.8° tilt boundary of pentagons and heptagons, with N–N bonds (the metal changes)", "Pb through openings in monolayer h-BN (the opening changes)"], "method": "Plane-wave PAW DFT in our DFT code, with a smooth cutoff about 510 eV, Gaussian smearing of 0.01 eV, a dipole correction and a search for lower electronic states at each minimum and top. Structures, and every value that names no other method, are from r²SCAN+rVV10 on Γ alone, at its own lattice constant. The values of HSE06+rVV10, rev-vdW-DF2, RPBE are single points at those structures, and not their own minima or saddles. HSE06's rVV10 has our DFT code's own fitted damping. RPBE has no dispersion. The periodic cell is neutral, with one guest, and the sheet free-standing, with no substrate, metal film or field. Energies are static, with no zero-point or thermal terms, and with collinear spin and no spin–orbit coupling.", "search": "The learned potential PET-MAD-S 1.6 proposed the structures: it dropped the atom on up to ten spots of each face (or of one, where they're alike) and put it at 16 random places in the sheet, all within 2.3 Å of the defect's middle, and relaxed 7 ways through, of which 2 had their minima relaxed in DFT. The minima and tops given here were then relaxed in r²SCAN+rVV10, with every atom free and the cell fixed, the tops by a climbing elastic band. The atom was also dropped into the widest channel in r²SCAN+rVV10 itself. The path is the lowest over all those hops, which may be joined through copies by symmetry. Hops that looked far lower than the highest weren't climbed. No path was tried on which the atom stays behind in place of one of the sheet's, so a lower route may exist.", "lab_check": "The barriers are unchecked, as we found no measured one for a metal's passage through a known opening. Against related measurements, mostly on supported sheets or bulk crystals, r²SCAN+rVV10 missed two of our marks. Taking a top under the free atom's energy plus 0.3 eV as passable, it gave 4 of 5 reported outcomes (3 of them inferred with DFT's help), but not the only one that was blocked, Au at bilayer silica. For K on graphene it gave a binding 46% (0.46 eV) stronger, and a height just over 7% lower, than those on graphite, against marks of 25% and 7%. It met our marks on 6 bond lengths in graphene's holes (1.2% off on average; 4 are EXAFS fits of N-doped carbon powders) and on adatoms' sites and magnetism (5 of 6 right, but not Co's site).", "known_errors": "The search can miss a lower path or minimum. A second one, with other random starts and twice the effort, moved 5 of 58 random cases' barriers by over 0.1 eV: one down by 0.4 eV (53%), and four up by 8 to 14%. Another learned potential led DFT to a barrier over 0.1 eV lower in 2 of 27 (by 4 to 5%), and to such a deeper minimum in 1 of 28 (by 7% of its binding). Cells about twice as large moved 10 barriers by 0.05 eV on average (1.5% of their mean, but 45% of the smallest), and their binding energies by up to 7%, though the cases that depend most on the k-mesh weren't among them. In 4 cases VASP, on the same structures, differed by up to 0.02 eV in the barrier (at most 8%) and up to 0.13 eV in the binding energy (29% of that one).", "definitions": "A minimum counts if the guest has pulled none of the sheet's atoms from its place and lies within 3.1 Å of the defect's axis, or else only where no other was found. A landing is the lowest such one that an atom dropped from that side relaxed into, which can lie within the sheet, or at which the proposed paths stopped at over 0.5 Å from the middle on that side, if the way from there has the same top. A barrier is the path's top over that landing, so it leaves out the energy to get away again afterwards. The binding energy is the free atom's and the empty sheet's, less that of the deepest minimum that counts, which needn't lie on the path. A height is over the sheet's middle plane, as that lies about the atom. The solid metal is fcc Pb.", "empty_sheet": {"cell": "B48N48", "unstrained_lattice_constant_A": 2.499, "faces_are_alike": false, "widest_straight_channel_radius_to_the_nuclei_A": 1.58, "buckling_A": 2.12, "cell_moment_muB": {"r²SCAN+rVV10": 0.0, "HSE06+rVV10": 0.0, "rev-vdW-DF2": 0.0, "RPBE": 0.0}, "highest_filled_and_lowest_empty_level_from_the_upper_vacuum_eV": {"r²SCAN+rVV10": [-5.38, -2.06], "HSE06+rVV10": [-5.95, -1.81]}, "about": "The cell holds two opposed boundaries, 9.7 Å apart, and its sides were relaxed before the guest came. The second has the other element's like bonds, and the levels can be its."}, "free_atom_moment_muB": {"r²SCAN+rVV10": 2.0, "HSE06+rVV10": 2.0, "rev-vdW-DF2": 2.0, "RPBE": 2.0}, "energies": {"barrier_from_above_eV": {"r²SCAN+rVV10": 5.27, "HSE06+rVV10": 5.32, "rev-vdW-DF2": 5.15, "RPBE": 5.05}, "barrier_from_below_eV": {"r²SCAN+rVV10": 5.27, "HSE06+rVV10": 5.31, "rev-vdW-DF2": 5.16, "RPBE": 5.07}, "binding_energy_eV": {"r²SCAN+rVV10": 1.31, "HSE06+rVV10": 1.08, "rev-vdW-DF2": 1.4, "RPBE": 1.08}, "top_over_the_free_atom_eV": {"r²SCAN+rVV10": 3.96, "HSE06+rVV10": 4.24, "rev-vdW-DF2": 3.75, "RPBE": 3.98}, "deepest_minimum_over_the_solid_metal_eV": {"r²SCAN+rVV10": 1.79}, "top_over_the_solid_metal_eV": {"r²SCAN+rVV10": 7.06}, "deepest_minimum_over_an_adatom_on_the_perfect_sheet_eV": {"r²SCAN+rVV10": -0.78, "HSE06+rVV10": -0.58, "rev-vdW-DF2": -0.91, "RPBE": -1.06}, "top_over_an_adatom_on_the_perfect_sheet_eV": {"r²SCAN+rVV10": 4.49, "HSE06+rVV10": 4.74, "rev-vdW-DF2": 4.24, "RPBE": 3.99}}, "agreement": {"barrier_from_above": "The 4 functionals span 0.27 eV (5% of r²SCAN+rVV10's value), and agree on the sign.", "binding_energy": "The 4 functionals span 0.32 eV (24% of r²SCAN+rVV10's value), and agree on the sign.", "top_over_the_free_atom": "The 4 functionals span 0.49 eV (12% of r²SCAN+rVV10's value), and agree on the sign."}, "rates": {"about": "log₁₀ of the passages a second of an atom at the upper landing, by Arrhenius's law with an assumed, and not calculated, attempt frequency of 10¹³ per second. It leaves out getting away on the far side, and the atom's leaving by easier ways.", "at_100_C": {"r²SCAN+rVV10": -58.2, "HSE06+rVV10": -58.9, "rev-vdW-DF2": -56.6, "RPBE": -55.2, "spread_in_decades": 3.6}, "at_400_C": {"r²SCAN+rVV10": -26.5, "HSE06+rVV10": -26.8, "rev-vdW-DF2": -25.6, "RPBE": -24.8, "spread_in_decades": 2.0}}, "landing_from_above": {"height_A": 2.22, "nearest_neighbours_A": {"N": [2.15, 2.15]}, "guest_hirshfeld_moment_muB": 0.0, "guest_bader_charge_e": 1.16, "sheet_bonds_opened": ["N–N from 1.43 to 2.65 Å"], "largest_move_of_a_sheet_atom_A": 2.82, "cell_moment_muB": {"r²SCAN+rVV10": 0.0, "HSE06+rVV10": 0.0, "rev-vdW-DF2": 0.0, "RPBE": 0.0}, "highest_filled_and_lowest_empty_level_from_the_upper_vacuum_eV": {"r²SCAN+rVV10": [-5.02, -2.86], "HSE06+rVV10": [-5.61, -2.73]}}, "landing_from_below": {"height_A": -2.22, "nearest_neighbours_A": {"N": [2.15, 2.15]}, "guest_hirshfeld_moment_muB": 0.0, "guest_bader_charge_e": 1.16, "sheet_bonds_opened": ["N–N from 1.43 to 2.65 Å"], "largest_move_of_a_sheet_atom_A": 1.2, "cell_moment_muB": {"r²SCAN+rVV10": 0.0, "HSE06+rVV10": 0.0, "rev-vdW-DF2": 0.0, "RPBE": 0.0}, "highest_filled_and_lowest_empty_level_from_the_upper_vacuum_eV": {"r²SCAN+rVV10": [-5.43, -3.26], "HSE06+rVV10": [-6.04, -3.15]}}, "top_of_the_path": {"height_A": 0.16, "nearest_neighbours_A": {"N": [2.08, 2.18, 2.28], "B": [2.15, 2.37]}, "guest_hirshfeld_moment_muB": 0.0, "guest_bader_charge_e": 1.24, "sheet_bonds_opened": ["N–N from 1.43 to 3.04 Å", "B–N from 1.48 to 3.57 Å"], "largest_move_of_a_sheet_atom_A": 1.73, "cell_moment_muB": {"r²SCAN+rVV10": 0.0, "HSE06+rVV10": 0.0, "rev-vdW-DF2": 0.0, "RPBE": 0.0}, "highest_filled_and_lowest_empty_level_from_the_upper_vacuum_eV": {"r²SCAN+rVV10": [-5.28, -3.04], "HSE06+rVV10": [-5.82, -2.9]}, "energy_of_bending_the_sheet_alone_eV": 10.08}, "path": {"about": "From above to below, in r²SCAN+rVV10. Energies count from the landing from above, and the images' include the smearing's entropy.", "steps": [{"minimum_eV": 0.0, "height_A": 2.22, "nearest_neighbours_A": {"N": [2.15, 2.15]}}, {"hop": "climbed", "top_eV": 5.27, "images_height_A": [2.22, 2.24, 2.24, 2.16, 1.99, 0.16, -2.09, -2.24, -2.22], "images_eV": [0.0, 0.29, 0.76, 1.1, 1.7, 5.27, 1.53, 0.32, 0.0], "images_cell_moment_muB": [0, 0, 0, 0, 0, 0, 0, 0, 0]}, {"minimum_eV": 0.0, "height_A": -2.22, "nearest_neighbours_A": {"N": [2.15, 2.15]}}], "crosses_this_far_from_the_axis_A": 0.6, "higher_paths_tops_eV": [5.61]}, "structures": {"about": "Cartesian positions in Å, from r²SCAN+rVV10, of the guest and of 24 of the sheet's atoms about its way.", "cell": [[13.253, 0.0, 0.0], [0.0, 19.338, 0.0], [0.0, 0.0, 14.0]], "empty": ["N -3.33 2.40 -0.68", "B -2.83 1.11 -0.91", "N -1.46 0.71 -0.86", "N 0.97 1.36 -0.62", "B -0.44 1.68 -0.63", "B -0.01 4.13 -0.19", "N -0.94 3.06 -0.43", "B -2.35 3.40 -0.40", "N 1.41 3.86 -0.24", "B 1.88 2.52 -0.53", "B 3.79 -1.11 -0.91", "N 3.30 2.40 -0.68", "N -0.94 -3.06 -0.43", "N 2.93 0.00 -1.04", "B 3.79 1.11 -0.91", "N -1.46 -0.71 -0.86", "B -0.44 -1.68 -0.63", "N 0.97 -1.36 -0.62", "B 1.54 0.00 -0.78", "B 1.88 -2.52 -0.53", "N 3.30 -2.40 -0.68", "N -3.33 -2.40 -0.68", "B -2.83 -1.11 -0.91", "N -3.70 0.00 -1.04"], "landing_from_above": ["Pb -0.56 0.03 3.31", "N -3.31 2.33 0.58", "B -2.80 1.22 1.35", "N -1.47 1.34 1.86", "N 0.90 1.41 0.92", "B -0.51 1.91 1.00", "B 0.00 4.12 0.00", "N -0.94 3.08 0.26", "B -2.36 3.36 0.21", "N 1.40 3.84 0.20", "B 1.86 2.53 0.62", "B 3.78 -1.10 1.00", "N 3.29 2.40 0.74", "N -0.94 -3.09 0.32", "N 2.90 0.00 1.12", "B 3.78 1.11 0.98", "N -1.47 -1.31 1.89", "B -0.51 -1.90 1.05", "N 0.90 -1.40 0.95", "B 1.48 0.00 1.01", "B 1.86 -2.53 0.68", "N 3.29 -2.40 0.79", "N -3.31 -2.33 0.63", "B -2.80 -1.21 1.37", "N -3.62 0.01 1.42"], "landing_from_below": ["Pb -0.56 -0.03 -3.32", "N -3.31 2.33 -0.64", "B -2.80 1.21 -1.38", "N -1.47 1.32 -1.90", "N 0.90 1.40 -0.96", "B -0.51 1.90 -1.05", "B -0.01 4.13 -0.07", "N -0.95 3.09 -0.33", "B -2.36 3.37 -0.28", "N 1.40 3.85 -0.26", "B 1.86 2.54 -0.68", "B 3.78 -1.11 -0.99", "N 3.29 2.40 -0.80", "N -0.94 -3.08 -0.27", "N 2.90 0.00 -1.13", "B 3.78 1.10 -1.01", "N -1.47 -1.34 -1.87", "B -0.51 -1.91 -1.01", "N 0.90 -1.41 -0.93", "B 1.48 0.00 -1.02", "B 1.86 -2.54 -0.63", "N 3.29 -2.40 -0.75", "N -3.31 -2.33 -0.59", "B -2.80 -1.22 -1.35", "N -3.62 -0.01 -1.43"], "top_of_the_path": ["Pb -0.02 0.59 -0.57", "N -3.39 2.40 -1.44", "B -2.79 1.10 -1.41", "N -1.48 0.99 -2.00", "N 0.85 1.81 -2.28", "B -0.56 2.14 -2.29", "B -0.06 4.39 -1.50", "N -1.07 3.44 -1.94", "B -2.46 3.55 -1.51", "N 1.37 4.07 -1.47", "B 1.81 2.69 -1.71", "B 3.85 -1.03 0.33", "N 3.18 2.31 -1.19", "N -0.92 -3.10 0.90", "N 2.92 0.04 0.11", "B 3.66 1.08 -0.62", "N -1.38 -0.72 0.52", "B -0.47 -1.74 0.86", "N 1.03 -1.46 0.97", "B 1.62 -0.27 0.51", "B 1.97 -2.57 0.95", "N 3.38 -2.31 0.75", "N -3.26 -2.28 0.30", "B -2.70 -0.98 0.03", "N -3.50 0.02 -0.70"]}, "run_times": ["relaxation with r²SCAN+rVV10 in our DFT code (2 atoms): 4 s on 8 vCPUs (AMD EPYC).", "starting structures, relaxed by the learned potential PET-MAD-S 1.6 (96 atoms): 104 s on 4 vCPUs (AMD EPYC).", "relaxation with r²SCAN+rVV10 in our DFT code (96 atoms): 42 s on 16 vCPUs (AMD EPYC).", "r²SCAN+rVV10 relaxations in our DFT code, with searches for lower electronic states, 17 runs (96 to 97 atoms): 32 to 588 s each on 16 vCPUs (AMD EPYC, AMD EPYC 9755, Intel Xeon).", "a search for resting places and paths, by the learned potential PET-MAD-S 1.6 (97 atoms): 3,117 s on 8 vCPUs (AMD EPYC).", "r²SCAN+rVV10 climbing elastic band in our DFT code, with a search for lower electronic states at its top, 5 runs (97 atoms): 922 to 4,346 s each on 16 vCPUs (AMD EPYC, Intel Xeon).", "single points in our DFT code, with searches for lower electronic states, by r²SCAN+rVV10, rev-vdW-DF2, RPBE, 5 runs (1 to 97 atoms): 68 to 259 s each on 16 vCPUs (AMD EPYC, Intel Xeon).", "HSE06+rVV10 single point in our DFT code, started from r²SCAN+rVV10's, with searches for lower electronic states, 3 runs (97 atoms): 20 to 21 s each on one H100.", "single points in our DFT code, with searches for lower electronic states, by r²SCAN+rVV10 (96 atoms): 250 s on 16 vCPUs (AMD EPYC 9755).", "HSE06+rVV10 single point in our DFT code, started from r²SCAN+rVV10's, with searches for lower electronic states, 2 runs (1 to 96 atoms): 18 to 31 s each on one H200.", "r²SCAN+rVV10 relaxation of the solid metal in our DFT code (1 atoms): 18 s on 8 vCPUs (AMD EPYC)."]}